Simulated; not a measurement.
{"formula": "CeRu2Si2", "space_group": "I4/mmm", "property": "relaxed structure and formation energy", "method": {"name": "r²SCAN", "program": "dft", "known_error": "On alloys and other crystals with few anions or none in our tests, it missed measured formation enthalpies by 0.05 eV per atom and volumes by 1.5% on average."}, "notes": ["A learned potential took the relaxation's first steps, and DFT finished it. No distortion of lower symmetry was looked for, except any that an order of spins or orbitals brings, so the crystal may be unstable against one.", "The hull is built from a list of measured and predicted phases of these elements, in the same method. Most of those were relaxed by a learned potential and then loosely by DFT, which in a few left the potential's cell as it was.", "In our tests the cohesive energies of 22 transition metals missed by 0.4 eV per atom on average, and a compound carries its elements' errors in proportion.", "The states at the Fermi level are averaged over about 0.1 eV.", "The formation energy is relative to fcc Ce, hcp Ru and diamond Si.", "Our list of phases has no other structure of this formula, so none was compared.", "r²SCAN leaves the 4f electron of trivalent Ce at the Fermi level, which can make an insulator a metal. A partly filled 4f shell has several states in r²SCAN, and a calculation can end in one that is up to 0.1 eV per atom above the lowest.", "r²SCAN can give a metal moments that are too large, or that the real one lacks, and can choose the wrong order.", "The moment on Ce is the spin alone, without the orbital moment, which opposes the spin and is usually larger."], "structure": {"cell": {"a": 4.201, "c": 9.72}, "sites": [["Ce", "2a", 0, 0, 0], ["Ru", "4d", 0, 0.5, 0.25], ["Si", "4e", 0, 0, 0.3644]], "relaxed_in": "r²SCAN", "before_relaxation": {"source": "a measured one from the Crystallography Open Database", "space_group": "I4/mmm", "cell": {"a": 4.185, "c": 9.794}, "sites": [["Ce", "2a", 0, 0, 0], ["Ru", "4d", 0, 0.5, 0.25], ["Si", "4e", 0, 0, 0.3684]]}}, "values": {"formation_energy_eV_per_atom": -0.944, "energy_above_hull_meV_per_atom": 0, "cohesive_energy_eV_per_atom": 6.12, "band_gap_eV": 0.0, "states_at_fermi_level_per_eV_per_atom": 0.64, "unenhanced_sommerfeld_coefficient_mJ_per_K2_per_mol_of_atoms": 1.5, "density_g_per_cm3": 7.72, "volume_Å3_per_atom": 17.15, "magnetic_order": "ferromagnetic", "kind_of_order_is_decided_in_this_method": true, "net_moment_μB_per_formula_unit": 0.97, "dimensions_of_bonding": 3, "is_polar": false, "nearest_neighbours_Å": {"Ru–Si": 2.38, "Ce–Ru": 3.21}, "neighbours": {"Ce": "8 Ru at 3.21 Å and 8 Si at 3.25 Å [2 more Si at 3.54 Å]", "Ru": "4 Si at 2.38 Å, 4 Ru at 2.97 Å and 4 Ce at 3.21 Å", "Si": "4 Ru at 2.38 Å, 1 Si at 2.64 Å and 4 Ce at 3.25 Å [1 more Ce at 3.54 Å]"}, "lowest_mixture_of_other_formulas": [{"formula": "CeRu3Si2", "space_group": "P6/mmm", "share_of_atoms": 0.48, "formation_energy_eV_per_atom": -0.691, "structure_is_from": "the Materials Project"}, {"formula": "Ce2Ru3Si5", "space_group": "P4/mnc", "share_of_atoms": 0.4, "formation_energy_eV_per_atom": -0.873, "structure_is_by_analogy": true}, {"formula": "CeRuSi", "space_group": "Pnma", "share_of_atoms": 0.12, "formation_energy_eV_per_atom": -0.839, "structure_is_by_analogy": true}], "energy_above_that_mixture_meV_per_atom": -162}, "measured": ["Measured at an unlisted temperature: a = 4.185 Å and c = 9.794 Å (Lejay et al., Journal of Crystal Growth 130, 238, 1993; COD 1527725). The relaxed volume is the same. In the measured cell, the relaxed fractional coordinates put every atom within 0.04 Å of its measured place.", "Measurements find no magnetic order, down to 170 μK, by ac susceptibility and static magnetisation, on a single crystal (Takahashi et al., arXiv:cond-mat/0212238, 2002).", "The measured valence of the f ion is 3.05, leaving out any f² contribution, at 1.8 K, by x-ray absorption spectroscopy, on a powder (Matsuda et al., arXiv:1204.0968, 2012).", "The measured Sommerfeld coefficient is 350 mJ/K² per mole of formula units (quoted by Takahashi et al., arXiv:cond-mat/0212238, 2002).", "The measured binding energy of the core level of its Ru atoms is 279.4 eV, for the 3d5/2 line, counted from the Fermi level, at 20 K, by hard x-ray photoemission, on a single crystal (Yano et al., arXiv:0708.1371, 2007).", "The measured elastic constants are C₁₁ ≈ 214.5 GPa, C₁₂ ≈ 67 GPa and C₁₃ ≈ 80.6 GPa, at 300 K (quoted by Saha et al., arXiv:cond-mat/0206167, 2002).", "Measured: Sommerfeld coefficient 70 mJ/(K²·mol of atoms) (ThCr2Si2 type).", "Measured: Sommerfeld coefficient 70 mJ/(K²·mol of atoms) (tetragonal, approximate, zero field).", "Measured: band gap 0 eV (tetragonal, a metal, no gap).", "Measured: volume 17.15 Å³/atom (diffraction)."], "notes_on_the_results": {"notes": ["The CeRuSi in the mixture lies 9 meV per atom below a measured form, which is in space group P4/nmm (COD 1536468).", "The relaxed crystal is itself among the listed phases, one from the Materials Project, and the Materials Project or the COD lists a sample in its space group."]}, "run_times": {"relaxation_and_ground_state": ["r²SCAN single point, 8 runs: from 10 s (5 atoms, 512 k-points, light settings) to 2.1 min (5 atoms, 12×12×12 k-mesh, spin-polarised) on 4 vCPUs (AMD EPYC), summing to 7.6 min.", "r²SCAN single point, 4 runs (spin-polarised): from 24 s (10 atoms, 256 k-points, light settings) to 8.6 min (20 atoms, 432 k-points) on 16 vCPUs (AMD EPYC), summing to 14 min.", "r²SCAN relaxation (5 atoms, 512 k-points, spin-polarised, 7 steps): 1.7 min on 4 vCPUs (AMD EPYC).", "r²SCAN single point with band energies (5 atoms, 12×12×12 k-mesh, bands at 284 k-points, spin-polarised): 37 s on 16 vCPUs (AMD EPYC).", "Together these used 4.6 vCPU-hours."]}}